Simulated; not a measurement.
{"formula": "Bi8Se9", "space_group": "R-3m", "property": "dilute substitutional solute", "of": {"solute": "Ca"}, "method": {"name": "r²SCAN+rVV10 supercell, relaxed in a fixed cell and corrected for its strain", "program": "dft", "known_error": "In pure non-magnetic metals, plain r²SCAN missed 22 measured heats of solution by 0.13 eV on average and up to 0.5, 32 changes of volume by 0.6 Å³ and up to 3.8, with transition metals' the worst, and 18 bindings with a vacancy by 0.07 eV and up to 0.2, and all three heats at saturation were 0.3 to 0.7 eV too high; no compound was checked."}, "notes": ["One atom of Ca took the place of one of Bi or Se in a supercell of 136 atoms that repeats every 11.1 Å, and the atoms were relaxed in the fixed cell. Each of nine unlike sites was calculated.", "An element's sites are numbered in the order in which the structure lists them.", "The values leave out spin–orbit coupling."], "caution": "Some of these results are doubtful; see the notes after them.", "values": {"replaces": "Bi", "site": ["Bi", "6c", 0, 0, 0.1154], "heat_of_solution_from_its_element_eV": -3.79, "chemical_potential_of_the_replaced_atom_for_that_heat_from_its_element_eV": 0.0, "heat_of_solution_at_saturation_eV": 0.15, "change_of_volume_Å3_per_solute_atom": -7.2}, "structure": {"cell": {"a": 4.19, "c": 99.802}, "sites": [["Bi", "6c", 0, 0, 0.1154], ["Bi", "6c", 0, 0, 0.1755], ["Bi", "6c", 0, 0, 0.3525], ["Bi", "6c", 0, 0, 0.4106], ["Se", "3a", 0, 0, 0], ["Se", "6c", 0, 0, 0.0621], ["Se", "6c", 0, 0, 0.2367], ["Se", "6c", 0, 0, 0.2989], ["Se", "6c", 0, 0, 0.4643]], "relaxed_in": "r²SCAN+rVV10", "starting_structure": "a calculated one from the Materials Project"}, "ground_state": {"method": "r²SCAN+rVV10", "program": "dft", "energy_above_hull_meV_per_atom": 4, "magnetic_order": "none"}, "notes_on_the_results": {"notes": ["Its heat of solution on Bi1 is −3.79 eV, counted from fcc Ca (space group Fm-3m), so dissolving it gives off heat. That is for the growth of the host that favours the solute most, with a chemical potential, counted from the element at 0 K, of 0.00 eV for Bi, in equilibrium with elemental Bi. The heat would be −3.76 eV on Bi4, −3.64 eV on Bi3, −1.38 eV on Bi2, −0.94 eV on Se2, −0.81 eV on Se4, −0.25 eV on Se5, 0.75 eV on Se1 and 0.87 eV on Se3, in the growth that favours each. At saturation the heat on Bi1 is 0.15 eV, with chemical potentials, counted from the elements at 0 K, of −3.94 eV for Ca and 0.00 eV for Bi, in equilibrium with elemental Bi, solid Bi₂Se₃ from the Materials Project and solid CaSe from the Materials Project. The higher the heat at saturation, the less dissolves.", "With the Ca on Bi1, relaxing moves the nearest atoms: 6 Se by under 0.01 Å on average. The Ca ends 0.12 Å off the site, and as nearest neighbours has 6 Se at 2.94 to 2.98 Å. By the cell's stress and the host's bulk modulus, each atom of Ca would shrink the crystal by 7.2 Å³, or 24% of a mean atom's volume. The solute is set against the supercell relaxed without it, which lies 0.03 eV above the undistorted crystal. This state has no moments, and no run started with one on the solute.", "On Bi4 the Ca would change the volume by −6.6 Å³, and has 6 Se at 2.95 to 3.00 Å. On Bi3 it would change the volume by −8.7 Å³, and has 6 Se at 2.95 to 2.99 Å. On Bi2 it would change the volume by −3.1 Å³, ends 0.85 Å off the site, and has 3 Se at 2.97 to 3.00 Å and 3 Bi at 3.36 to 3.39 Å. On Se2 it would change the volume by +6.5 Å³, ends 1.10 Å off the site, and has 3 Se at 2.90 to 2.93 Å and 1 Bi at 3.32 Å.", "No site between the atoms was calculated. Each cell was relaxed again after the Ca had been pushed 0.3 Å off its place, so that no symmetry could hold it. That lowered the cell's energy by 1.11 eV for the lone Ca on Se1, and the results above are for that form. A lower form may still have been missed. Zero-point motion and the entropy of vibrations are left out.", "Only the neutral solute was calculated. The host's bands only touch or overlap slightly, so the real crystal may have a gap, and a charged solute may then cost less.", "The remaining notes are on the crystal's structure and ground state.", "The ground state's bands, in r²SCAN+rVV10, touch or overlap only slightly, and that functional can close a real gap.", "Spin–orbit coupling takes the ground state's density of states at the Fermi level from 0.04 to 0.09 per eV per atom."]}, "run_times": {"this_property": ["Choice of a supercell: 2 s on 16 vCPUs (AMD EPYC).", "r²SCAN+rVV10 single point (17 atoms, 96 k-points): 29 s on 16 vCPUs (AMD EPYC).", "r²SCAN+rVV10 single point, 32 runs: from 28 s (17 atoms, 96 k-points) to 12 min (136 atoms, 12 k-points, spin-polarised) on 16 vCPUs (AMD EPYC), summing to 2.8 h.", "r²SCAN+rVV10 relaxation in a fixed cell, 31 runs (136 atoms, 4 k-points): from 2.4 min (6 steps) to 15 min (spin-polarised, 8 steps) on 16 vCPUs (AMD EPYC), summing to 3.2 h.", "Together these used 96 vCPU-hours.", "Its runs, timed or not, include those on the perfect crystal, but not any shared ones behind its elements' energies and its competing phases."]}}